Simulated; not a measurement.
{"formula": "LaB2C", "space_group": "R-3m", "property": "optical response and colour of a metal", "method": {"name": "r²SCAN", "program": "dft", "known_error": "In our tests on 21 metals, its reflectance near 633 nm missed the measured one by 4 percentage points in the median, but by 19 to 28 in copper, TiN and AuAl₂, and in an earlier test by 38 in VN."}, "notes": ["The spectrum is that of independent particles, without local fields or spin–orbit coupling. The free electrons' damping isn't calculated, but taken as 0.1 eV. The transitions between bands are smeared by 0.1 eV, and their lifetimes, which would smooth peaks and dips, are left out.", "A reflectance is a flat surface's at normal incidence, and the colour is that of its mirror reflection in daylight. They and ε are means over polarisations. The film is free-standing and has that mean ε, and the sunlight is AM1.5G. The sphere is far smaller than the wavelength, and a value for a range is a mean over photon energy. The dip is the lowest clear local minimum from 390 to 750 nm, and its place is only rough.", "r²SCAN misplaces the f levels of La, so the transitions from or to them are unreliable.", "The lowest plasmon is taken as the first energy at which ε₁ rises through zero with an ε₂ under 2, or under 5 if that zero is sharp. The strongest peak of energy loss can lie far higher. Over 8 eV ε₁ often grazes zero, so the plasmon can be many eV wide, and another zero could have counted. Its energy hasn't been tested against measurement."], "caution": "The crystal's structure or ground state is in some doubt; see the notes after the results.", "values": {"unscreened_plasma_energy_of_free_electrons_eV": 3.63, "least_unscreened_plasma_energy_over_polarisations_eV": 2.69, "polarisation_of_plasmon_and_onset": "across c", "lowest_plasmon_eV": 15.65, "interband_onset_eV": null, "reflectance_percent": {"450 nm": 37, "550 nm": 40, "633 nm": 41, "650 nm": 41}, "permittivity_at_633_nm": {"ε1": 5.1, "ε2": 12}, "dip_in_reflectance": {"wavelength_nm": 420, "reflectance_percent": 34}, "interband_ε2": {"0.5 eV": 19, "0.75 eV": 18, "1 eV": 11, "1.25 eV": 9.9, "1.5 eV": 11, "2 eV": 11, "3 eV": 8.8, "5 eV": 5.8}, "colour_CIELAB": {"L*": 69, "a*": 0, "b*": 4, "C*": 4}, "sunlight_absorbed_by_an_opaque_piece_percent": 57, "daylight_through_a_10_nm_film_percent": 38, "width_of_hyperbolic_range_eV": 0.0, "absorption_of_a_small_sphere_in_water_um2_per_um3": {"400 to 700 nm": 16, "700 to 1350 nm": 8.3}, "mean_interband_ε2_from_800_to_2500_nm": 13}, "structure": {"cell": {"a": 6.715, "c": 11.953}, "sites": [["La", "3a", 0, 0, 0], ["La", "6c", 0, 0, 0.3099], ["B", "18g", 0.2778, 0, 0.5], ["C", "9d", 0.5, 0, 0.5]], "relaxed_in": "r²SCAN", "starting_structure": "a calculated one, made by putting other elements into a structure from the Materials Project or the Crystallography Open Database and relaxing it with the learned potential PET-OMat"}, "ground_state": {"method": "r²SCAN", "program": "dft", "energy_above_hull_meV_per_atom": 22, "magnetic_order": "none"}, "notes_on_the_results": {"notes": ["The free electrons' plasma energy is 3.63 eV (4.0 across c and 2.7 along c). The plasmon is given for light polarised across c, where the crystal conducts best. That polarisation's ε₁ first rises through zero at 1.21 eV, but with an ε₂ of 12 that is too damped to count as a plasmon. The lowest zero that is sharp, or has little loss, is the plasmon at 15.65 eV.", "For light polarised across c, the ε₂ of the transitions between bands is already over 1 at 0.3 eV, the lowest energy that is looked at, so no onset is given. A clear window, in which it stays under 1 just above the plasmon, is looked for only where the plasmon lies under 5 eV.", "At 633 nm, depending on the polarisation, it reflects 44% across c and 35% along c, a contrast of 9 points.", "The absorption of a small sphere of it in water has no strong, clear peak between 0.5 and 5 eV, but rises to 56 μm² per μm³ by 5 eV. The sphere's plasmon needs ε₁ near −3.5 and a small ε₂.", "From 3.59 eV to 4.58 eV, ε₁ is negative for one polarisation and positive for another, and that is the widest of several such stretches. But to count as hyperbolic it has to be larger in size than ε₂ in both, and no such range is 0.05 eV wide. Within that stretch it comes nearest at 4.24 eV, where ε is −0.79 + 7.0i across c and 4.8 + 8.1i along c.", "The remaining notes are on the crystal's structure and ground state.", "Learned potentials relaxed some other structures of this formula and put them higher, and DFT didn't calculate them, so one may still be lower."]}, "run_times": {"this_property": ["r²SCAN single point with independent-particle optics (12 atoms, 500 k-points, 119 bands, k·p interpolation between the k-points): 60 s on 4 vCPUs (AMD EPYC)."]}}